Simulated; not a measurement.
{"formula": "LiBaZr2F11", "space_group": "I4/m", "property": "refractive index and optical absorption", "method": {"name": "r²SCAN by independent particles, moved to HSE06's gap, without excitons, local fields, phonons or spin–orbit coupling", "program": "dft", "known_error": "In our tests on 54 crystals with direct gaps over 1.2 eV, it missed the refractive index measured below the gap by 3% on average, while Abbe numbers were about a quarter too high, and absorption near the edge was often only half the measured."}, "notes": ["The onsets rest on HSE06's gap, which is too narrow in such halides, and leave out excitons, which lower a real edge and so take back part of that error. In our tests on five, that gap lay from 1.5 eV under the measured edge of absorption to 0.3 above it.", "The remaining notes are on the crystal's structure and ground state.", "The gap of a halide in r²SCAN is typically 25 to 35% too narrow, by our tests."], "structure": {"cell": {"a": 8.182, "c": 11.259}, "sites": [["Li", "4d", 0, 0.5, 0.25], ["Ba", "4e", 0, 0, 0.1943], ["Zr", "8h", 0.2145, 0.3618, 0], ["F", "4c", 0, 0.5, 0], ["F", "8h", 0.118, 0.8116, 0], ["F", "16i", 0.0726, 0.2062, 0.3951], ["F", "16i", 0.1104, 0.3246, 0.1642]], "relaxed_in": "r²SCAN", "starting_structure": "a measured one from the Crystallography Open Database"}, "values": {"refractive_index_at_long_wavelengths": 1.57, "electronic_permittivity": 2.45, "refractive_index_at_589_nm": 1.58, "refractive_index_at_589_nm_by_polarisation": {"across c": 1.57, "along c": 1.59}, "birefringence_at_long_wavelengths": 0.016, "birefringence_at_589_nm": 0.016, "abbe_number": 84, "onset_of_direct_absorption_at_1_per_μm_eV": 8.33, "onset_above_band_gap_eV": 0.03, "onset_of_direct_absorption_at_10_per_μm_eV": 8.62, "direct_absorption_at_589_nm_per_μm": 0, "efficiency_of_an_ideal_solar_cell_0.5_μm_thick_by_direct_absorption_percent": 0.0}, "ground_state": {"method": "r²SCAN", "program": "dft", "energy_above_hull_meV_per_atom": 0, "magnetic_order": "none"}, "notes_on_the_results": {"notes": ["Every transition is moved up by 1.59 eV, which makes the least direct gap 8.31 eV, as in HSE06. That is also its band gap.", "The transition across r²SCAN's least direct gap, at Γ, is weak: its Kane energy 2|p|²/m is 0.08 eV, as a mean over polarisations (0.00 across c and 0.23 along c). That is summed over the 2 transitions within about 0.03 eV of the lowest. The first transition at that point whose mean Kane energy is 1 eV or more lies 1.13 eV higher.", "Some polarisation reaches 1 per μm at 8.31 eV, and at 8.53 eV all of them do, a spread of 0.22 eV. By axis, it is first reached at 8.53 eV across c and 8.31 eV along c.", "Up to 15 eV, the mean ε₂, smoothed, has peaks of 2.3 at 10.5 eV and 4.5 at 12.8 eV."]}, "run_times": {"this_property": ["HSE06 single point with band energies (30 atoms, 16 k-points, bands at 2 k-points): 27 s on 16 vCPUs (AMD EPYC).", "r²SCAN single point with independent-particle optics, 2 runs (30 atoms, 4×4×4 k-mesh): 30 s (1 k-point for the optics, 94 empty bands) and 19 min (125 empty bands) on 4 vCPUs (AMD EPYC).", "Together these used 84 vCPU-minutes."]}}